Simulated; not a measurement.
{"formula": "LiCaAlF6", "space_group": "P-31c", "property": "relaxed structure and ground state", "method": {"name": "revPBE", "program": "dft", "in_general": "The crystal is relaxed with density functional theory in a plane-wave PAW code, using revPBE, a GGA functional, with spin. DFT starts from a learned potential's guess (PET-MAD or PET-OMat) where that lies near the starting structure, and from the starting structure too where the guess goes far. A few collinear magnetic orders are tried wherever a moment survives, and the relaxation keeps the starting symmetry unless such an order lowers it. All this is at 0 K, for perfectly ordered crystals, without zero-point energy, spin–orbit coupling, a Hubbard U or long-range dispersion forces."}, "values": {"volume_Å3_per_atom": 12.63, "density_g_per_cm3": 2.75, "formation_energy_eV_per_atom": -3.449, "band_gap_eV": 7.68, "least_direct_gap_eV": 7.7, "magnetic_order": "none"}, "structure": {"cell": {"a": 5.156, "c": 9.873}, "sites": [["Li", "2c", "1/3", "2/3", 0.25], ["Ca", "2b", 0, 0, 0], ["Al", "2d", "2/3", "1/3", 0.25], ["F", "12i", 0.0342, 0.3767, 0.6437]], "relaxed_in": "revPBE", "starting_structure": "a measured one from the Crystallography Open Database", "before_relaxation": {"space_group": "P-31c", "cell": {"a": 5.007, "c": 9.642}, "sites": [["Li", "2c", "1/3", "2/3", 0.25], ["Ca", "2b", 0, 0, 0], ["Al", "2d", "2/3", "1/3", 0.25], ["F", "12i", 0.0311, 0.3769, 0.6434]]}}, "measured": ["Measured at an unlisted temperature: a = 5.007 Å and c = 9.642 Å (Crystallography Reports 38, 446, 1993; COD 9012618). The relaxed volume is 8.6% larger. In the measured cell, the relaxed fractional coordinates put every atom within 0.02 Å of its measured place."], "notes_on_the_results": {"notes": ["Relaxed LiCaAlF₆: space group P-31c, 18 atoms in the primitive cell, 12.63 Å³ per atom, 2.75 g/cm³", "Neighbours: Li has 6 F at 2.08 Å [LiF₆ octahedron, angles 76 to 97°]. Ca has 6 F at 2.34 Å [CaF₆ octahedron]. Al has 6 F at 1.85 Å [AlF₆ octahedron]. F has 1 Al at 1.85 Å, 1 Li at 2.08 Å and 1 Ca at 2.34 Å. The shortest Li–Al distance is 2.98 Å, Li–Ca 3.87 Å and Ca–Al 3.87 Å.", "Formation energy: −3.449 eV per atom, from bcc Li (space group Im-3m), fcc Ca (space group Fm-3m), fcc Al (space group Fm-3m) and F₂ molecules.", "Magnetism: no moments survive from a start with parallel spins.", "Band gap (revPBE): 7.68 eV, indirect, from a point near k = (0.23, 0.23, 0.01) to Γ. The least direct gap is 7.70 eV, at Γ. Here k is in the reciprocal axes of the conventional cell."]}, "run_times": {"this_calculation": ["revPBE single point, 2 runs (18 atoms): 9 s (48 k-points, spin-polarised) and 10 s (196 k-points) on 4 vCPUs (Intel Xeon).", "revPBE relaxation (18 atoms, 48 k-points, 7 steps): 7 s on 4 vCPUs (AMD EPYC).", "revPBE single point with band energies, 2 runs (18 atoms, 48 k-points): 9 s (bands at 27 k-points) and 23 s (bands at 52 k-points) on 4 vCPUs (Intel Xeon).", "Together these used 3.9 vCPU-minutes."]}}